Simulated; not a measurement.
{"step": "Ru(CH2CHCHCH2)(PhEt)* → Ru(CH2CHCHCH)(PhEt)* + H*", "covered_by": "O*, 12 in the cell, or 7.5 a nm²", "abbreviations": {"PhEt": "ethylbenzene, C8H10"}, "face": "Ru(0001)", "about": "Part of a network of reactions for the thermal atomic layer deposition of Ru on itself. The slab was cut from the crystal at rev-vdW-DF2's lattice (a = 2.711, c = 4.276 Å), and is 6.4 Å thick, with its lowest 50% of atoms held. In rev-vdW-DF2's tests of this slab with Cl, CO and an adatom, a finer k-mesh than the energies' moved an energy of adsorption by up to 0.01 eV (0.5%), a wider cell (where the site was the same) by 0.01 eV (0.6%), and more held layers by 0.07 eV (3.3%), where the percentages are of those energies' mean size.", "method": "Plane-wave PAW DFT in our DFT code. rev-vdW-DF2 made the structures and vibrations, from starts that learned potentials proposed, and r²SCAN+rVV10, optB88-vdW and RPBE are single points on those structures. optB88-vdW is close kin to rev-vdW-DF2, so their agreement shows little. RPBE has no dispersion, so it binds large fragments too weakly, to the slab and to each other. A star marks what is adsorbed. Energies are electronic, with no zero-point energy unless they say so. PET-MAD ran with D3 dispersion. The slab is Ru100, with its lowest 50 atoms held, in a cell of 1.59 nm² by 25 Å, with a dipole correction. Its k-mesh is 2×2 shifted for structures and 3×3 shifted for energies, which are extrapolated from a Gaussian smearing of 0.2 eV. Each energy had a search for lower electronic states. rev-vdW-DF2's also tested for a magnet, and the other methods have spin only where it found one. In a bond or a structure the slab's atoms are marked (s) and the layer's (l), and z is from the slab's highest atom under the layer alone. Atoms count as bonded within 1.22 times the sum of their covalent radii plus 0.1 Å, and hollows of different stacking aren't told apart. Wavenumbers are with the slab held still, so by the reduced mass the stretch of a bond to one of its atoms is too low, by up to about half where that atom is much the lighter. The layer is held still too, so the stretch of a heavy atom's bond to one of its light atoms can be several times too low. The layer's copies are spectators, and whatever the equation names is added to them. Every structure has that same count, which stay whole on the slab but are arranged anew, and its energy is taken against the layer alone, as its own search arranged it, which needn't be the lowest way. What is added can squeeze the spectators into the rest of a small cell, which can cost more than on a wide face at this coverage. Only a metal atom that is added, bare or in a complex, may bond to spectators, and not if one of its ligands is their like. Any other bond to one counts as another species, and so as another step. Whether such a layer would form, or last at a process's temperature, isn't tested here. Each reactant and product is at its lowest found, in a cell of its own with the whole layer. But Ru(CH2CHCHCH2)(PhEt)* was sought by landing the free molecule, so a lower form may lie behind a barrier. A path may pass through such a form, and the values still count from the given one.", "the_layer_alone_in_rev-vdW-DF2": {"copies_by_their_bonds": {"O to 3 Ru": 12}}, "search": "The learned potential PET-MAD began 18 scans and 40 guesses with the bonds half made, tried tops in 80 further arrangements of the spectators, and refined the lowest. A further search put DFT's top on the clean face among the spectators. Another search began from a low pose of Ru(CH2CHCHCH2)(PhEt)* that DFT had relaxed, and DFT also tried pulling that apart. DFT tried only the lowest few paths, and a lower one may exist. Moves between sites, of the spectators too, are taken to be faster than the step.", "known_errors": ["Against 15 barriers of small molecules on Ru, Rh, Ir and NiAl, derived from measurements (three are those of functionals that match molecular beams, one of them RPBE), the mean absolute error was 0.41 eV (46% of the mean size) in rev-vdW-DF2, 0.50 (55%) in r²SCAN+rVV10, 0.35 (39%) in optB88-vdW and 0.16 (18%) in RPBE. On average rev-vdW-DF2 put the 7 from the gas 0.56 eV (77%) too low, the 5 splittings on the surface 0.29 eV (31%) too low and the 3 recombinations 0.28 eV (22%) too high. In rev-vdW-DF2, 29 differences between them of over 0.2 eV (0.87 on average) were 58% off, and 86% had the right sign. So rev-vdW-DF2 missed our pass mark (0.2 eV and 25%, with differences under 50% off and 85% right in sign). RPBE met it. Trends between faces are barely tested. No measured case had a halogen, a precursor or a large ligand, or was on Mo or a silicide.", "In all 26 whole reactions that were checked against tabulated enthalpies (of metal halides, carbonyls and RuO₄), all four methods put the way from the gaseous precursor to the film too far uphill, by a mean 1.6 to 1.9 eV a molecule (47% to 57% of the mean size). Their spread doesn't show this error, and how it's shared among the steps is unknown.", "That check is of clean faces. Among spectators only two values were checked, water's binding among O on Ru and CO's barrier to burning among O on Rh (with 0.44 of a layer, against the measured 0.5), and the mean absolute error was 0.18 eV (20% of the mean size) in rev-vdW-DF2, 0.33 (37%) in r²SCAN+rVV10, 0.18 (21%) in optB88-vdW and 0.27 (30%) in RPBE. These are too few for a pass.", "A lower arrangement may exist. A fragment that is no step's reactant has seldom had such a start.", "Of 161 random states and tops on covered faces, a search twice as long from another seed found one lower by over 0.1 eV for 29 (18%), by 1.12 eV at most, and only a higher one for 25. It found one for 1 of the 2 that had none.", "In 14 random cases with no spin in the narrower cells, VASP's r²SCAN+rVV10 gave the saddles' heights over their two ends within 0.008 eV of this program's on average (1.0% of their mean size), and 0.04 eV at worst."], "outcome": "The top is a saddle that was converged on DFT's forces, with a negative curvature along its mode. DFT relaxations from its two sides gave the structures before and after it. Those could stop at 0.05 eV/Å, so either may be a shelf and no true minimum.", "top_above_the_reactants_eV": {"covered": {"rev-vdW-DF2": 0.83, "r²SCAN+rVV10": 0.83, "optB88-vdW": 0.89, "RPBE": 1.0, "range": "0.17 eV, 19% of their mean size (0.06 eV without RPBE)"}, "clean": {"rev-vdW-DF2": 0.45, "r²SCAN+rVV10": 0.45, "optB88-vdW": 0.56, "RPBE": 0.59}}, "top_above_the_free_molecule_eV": {"covered": {"rev-vdW-DF2": -1.6, "r²SCAN+rVV10": -2.02, "optB88-vdW": -1.52, "RPBE": 1.68, "range": "3.70 eV, 217% of their mean size (0.50 eV without RPBE)", "signs": "differ, but only by RPBE's"}, "clean": {"rev-vdW-DF2": -3.07, "r²SCAN+rVV10": -3.56, "optB88-vdW": -2.86, "RPBE": -0.15}}, "rise_of_the_top_from_the_clean_face_eV": {"rev-vdW-DF2": 1.47, "r²SCAN+rVV10": 1.54, "optB88-vdW": 1.34, "RPBE": 1.83, "range": "0.49 eV, 32% of their mean size (0.20 eV without RPBE)", "signs": "agree"}, "entrance": "PET-MAD pressed the molecule through the layer onto the slab and lifted it off in several ways, and DFT relaxed only the highest point of the lowest one or two, with the height of its centre held and springs that keep its bonds from stretching far, which can raise it. A point whose layer then moved by over 0.8 Å is passed over, so the easiest way in may be lower. It lay 2.7 Å from the slab, and at -0.97 eV against the free molecule in rev-vdW-DF2. So no clear barrier over the gas was seen, but the potential may hide one further in.", "rates": {"about": "By transition-state theory, at kT/h over the highest in free energy of the top and the two sides, with no tunnelling, diffusion or count of equivalent paths. Where two fragments meet, a constant is per site, and is to be multiplied by both coverages. The adsorbate's atoms vibrate harmonically on a rigid slab, with imaginary modes and those under 50 cm⁻¹ raised to that, which understates the entropy of what is loosely bound. They leave out the layer's own vibrations and the entropy of its arrangements. The products apart have no energy here, so no rise to them is counted.", "°C": [200, 300, 400], "forward": {"rev-vdW-DF2_zero_point_change_to_the_top_eV": -0.14, "rev-vdW-DF2_prefactor_over_the_top_at_300_°C_per_s": "3.8e+12", "log10_rate_constant_per_s": {"rev-vdW-DF2": [5.2, 6.5, 7.4], "r²SCAN+rVV10": [5.1, 6.5, 7.4], "optB88-vdW": [4.5, 5.9, 7.0], "RPBE": [3.4, 5.0, 6.2], "range": [1.8, 1.5, 1.2], "range_without_RPBE": [0.7, 0.6, 0.4]}}, "from_the_gas": {"about": "Of an ideal gas that is trapped at every collision, and then either leaves or takes this step, on 15 sites a nm². It assumes a free way to where the path begins, which may be a ready hole in the layer, so the real chance may be orders of magnitude lower.", "collisions_per_site_and_s_at_10_Pa": [5000.0, 4500.0, 4200.0], "log10_chance_per_collision_if_the_way_in_is_free": {"rev-vdW-DF2": [0.0, 0.0, 0.0], "r²SCAN+rVV10": [0.0, 0.0, 0.0], "optB88-vdW": [0.0, 0.0, 0.0], "RPBE": [-23.2, -20.2, -18.1], "range": [23.2, 20.2, 18.1], "range_without_RPBE": [0.0, 0.0, 0.0]}}}, "in_rev-vdW-DF2": {"apart": {"Ru(CH2CHCHCH2)(PhEt)*": "Ru to 4 Ru; H to 1 Ru; C to 1 Ru (×5)"}, "along_the_path": {"before": {"eV_against_the_top_on_the_structures_mesh": -0.3, "parting_C9–H10_Å": 1.14, "bonded": "Ru to 3 Ru; C to 1 Ru (×4); H to 1 Ru (×2)"}, "top": {"eV_against_the_top_on_the_structures_mesh": 0.0, "parting_C9–H10_Å": 1.62, "bonded": "Ru to 3 Ru; C to 2 Ru; H to 1 Ru; C to 1 Ru (×3)"}, "after": {"eV_against_the_top_on_the_structures_mesh": -0.36, "parting_C9–H10_Å": 2.73, "bonded": "Ru to 3 Ru; C to 2 Ru; H to 3 Ru; C to 1 Ru (×3)"}}, "at_the_top": {"bonds_to_the_slab_Å": {"Ru1–Ru(s)": [2.57, 2.57, 2.9], "C9–Ru(s)": [2.14, 2.42], "H10–Ru(s)": [1.65], "C24–Ru(s)": [2.27], "C26–Ru(s)": [2.41], "C28–Ru(s)": [2.25]}, "own_bonds_Å": {"Ru1–C2": 2.23, "Ru1–C5": 2.19, "C2–C5": 1.42, "Ru1–C7": 2.14, "C5–C7": 1.43, "Ru1–C9": 2.39, "C7–C9": 1.45, "C12–C16": 1.52, "C16–C19": 1.5, "Ru1–C20": 2.21, "C19–C20": 1.42, "Ru1–C22": 2.18, "C20–C22": 1.45, "C22–C24": 1.47, "C24–C26": 1.43, "C19–C28": 1.43, "C26–C28": 1.45}, "bader_charge_e": 0.07, "bader_charges_e": {"Ru1": 0.45, "C2": -0.12, "C5": -0.08, "C7": -0.08, "C9": -0.3, "C12": 0.03, "C16": 0.03, "C19": -0.01, "C20": -0.11, "C22": -0.07, "C24": -0.1, "C26": -0.13, "C28": -0.13}, "work_function_eV": {"the_layer_alone": 6.06, "with_it": 4.72}, "wavenumbers_cm-1": "694i 65 74 87 100 104 138 154 158 192 210 230 239 249 272 303 326 347 357 403 410 431 458 480 485 518 549 569 619 668 718 721 731 772 794 823 867 879 888 893 912 917 943 966 981 985 1010 1031 1036 1068 1104 1137 1140 1157 1191 1196 1238 1257 1311 1314 1321 1351 1362 1369 1386 1395 1418 1445 1447 1452 1471 1891 2467 2944 2948 2962 2996 3013 3028 3029 3031 3041 3053 3055 3068 3072 3107", "to_the_nearest_spectators_Å": ["H27–O(l) 2.33", "H8–O(l) 2.34", "H25–O(l) 2.41"], "structure_Å": "Ru1 0.00 0.00 2.00; C2 -1.22 -1.02 3.56; H3 -0.74 -1.75 4.22; H4 -2.08 -1.41 3.01; C5 -1.07 0.35 3.88; H6 -0.49 0.66 4.75; C7 -1.41 1.34 2.90; H8 -1.12 2.38 3.03; C9 -2.20 0.90 1.76; H10 -3.15 2.19 1.54; H11 -2.93 0.14 2.07; C12 2.21 -3.12 3.84; H13 1.17 -3.04 3.48; H14 2.47 -4.19 3.87; H15 2.26 -2.74 4.87; C16 3.17 -2.38 2.92; H17 4.22 -2.58 3.17; H18 3.09 -2.89 1.91; C19 2.97 -0.92 2.71; C20 1.82 -0.25 3.23; H21 1.38 -0.72 4.12; C22 1.59 1.15 2.95; H23 1.07 1.75 3.70; C24 2.61 1.91 2.23; H25 2.61 2.99 2.42; C26 3.87 1.29 1.99; H27 4.77 1.90 2.12; C28 4.02 -0.15 2.13; H29 5.03 -0.55 2.28; Ru(s) -1.35 -0.31 -0.16; Ru(s) 0.03 2.06 -0.04; Ru(s) 1.36 -0.35 -0.14; Ru(s) -2.69 1.96 -0.03; Ru(s) 2.77 1.96 -0.04; Ru(s) 4.03 -0.34 -0.11; O(l) 6.75 2.71 1.19; O(l) 0.01 3.55 1.34; O(l) 2.64 5.08 1.22"}}, "notes": ["In RPBE the reactant lies above the free molecule at this structure, so barriers and rates from that state mean little there."], "doubts": ["Some of these results are doubtful; see the notes after them."], "notes_on_the_results": {"doubts": ["Ru(CH2CHCHCH2)(PhEt)* has a ring that lies on the surface, and holds its Ru by only one carbon, so it's well on the way to splitting.", "In rev-vdW-DF2 1 of 7 starts of Ru(CH2CHCHCH2)(PhEt)* didn't stay as they were. The lowest of those became Ru(CH2CHCHCH2)* + PhEt*, 0.00 eV below the given state, which may be short-lived.", "Ru(CH2CHCHCH2)(PhEt)* on the clean face is 0.16 eV higher in rev-vdW-DF2 in the lowest pose found with no bond past the usual limit."]}, "run_times": ["a search for a fragment's layers with the learned potential PET-MAD (137 atoms): 3,325 s on 16 vCPUs (AMD EPYC).", "anneals by molecular dynamics, and relaxations with a learned potential, and not DFT (112 atoms): 113 s on one shared H100.", "relaxations with a learned potential, and not DFT (112 atoms): 1 s on one shared H100.", "rev-vdW-DF2 relaxation of a slab in our DFT code, 4 runs (112 atoms): 83 to 99 s each on 16 vCPUs (AMD EPYC).", "rev-vdW-DF2 single point on a slab in our DFT code, with a search for lower electronic states, 4 runs (112 to 141 atoms): 46 to 1,006 s each on 16 vCPUs (AMD EPYC).", "a search for a fragment's poses with the learned potential PET-MAD (129 atoms): 1,349 s on 16 vCPUs (AMD EPYC).", "a search for a step's saddles with the learned potential PET-MAD, 4 runs (129 to 141 atoms): 439 to 2,985 s each on 16 vCPUs (AMD EPYC, Intel Xeon).", "a search for a fragment's poses among spectators with the learned potential PET-MAD (141 atoms): 1,886 s on 16 vCPUs (Intel Xeon).", "rev-vdW-DF2 search for a saddle and its ends in our DFT code, with the learned potential PET-MAD choosing the steps, 5 runs (141 atoms): 1,785 to 3,383 s each on 16 vCPUs (Intel Xeon).", "r²SCAN+rVV10 single point on a slab in our DFT code, with a search for lower electronic states, 2 runs (112 to 141 atoms): 363 to 487 s each on 16 vCPUs (AMD EPYC).", "optB88-vdW single point on a slab in our DFT code, with a search for lower electronic states, 2 runs (112 to 141 atoms): 110 to 259 s each on 16 vCPUs (AMD EPYC, Intel Xeon).", "RPBE single point on a slab in our DFT code, with a search for lower electronic states, 2 runs (112 to 141 atoms): 75 to 157 s each on 16 vCPUs (AMD EPYC, Intel Xeon).", "rev-vdW-DF2 force constants of an adsorbate by finite differences in our DFT code, 5 runs (141 atoms): 1,373 to 2,097 s each on 16 vCPUs (AMD EPYC, Intel Xeon)."]}